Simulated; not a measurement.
{"formula": "FePd", "space_group": "P4/mmm", "property": "dilute substitutional solute", "of": {"solute": "W"}, "method": {"name": "r²SCAN supercell, relaxed in a fixed cell and corrected for its strain", "program": "dft", "known_error": "In pure non-magnetic metals, plain r²SCAN missed 22 measured heats of solution by 0.13 eV on average and up to 0.5, 32 changes of volume by 0.6 Å³ and up to 3.8, with transition metals' the worst, and 18 bindings with a vacancy by 0.07 eV and up to 0.2, and all three heats at saturation were 0.3 to 0.7 eV too high; no compound was checked; no magnet was checked in this functional."}, "notes": ["Those differ slightly, which adds to the error of any difference between the runs, and can by itself fail a check.", "One atom of W took the place of one of Fe or Pd in a ferromagnetic supercell of 64 atoms that repeats every 10.7 Å, and the atoms were relaxed in the fixed cell. Each of two unlike sites was calculated.", "No site between the atoms was calculated. Each relaxation kept its starting symmetry, so a lower form with less would have been missed. Zero-point motion and the entropy of vibrations are left out.", "The remaining notes are on the crystal's structure and ground state.", "r²SCAN puts the magnetic metals Cr, Fe and Co too low in energy beside many of their compounds, so one that has been made can seem unstable, most of all where that element is among its competing phases.", "r²SCAN can give a metal moments that are too large, or that the real one lacks, and can choose the wrong order."], "structure": {"cell": {"a": 2.706, "c": 3.738}, "sites": [["Fe", "1a", 0, 0, 0], ["Pd", "1d", 0.5, 0.5, 0.5]], "relaxed_in": "r²SCAN", "starting_structure": "a calculated one from the Materials Project"}, "values": {"replaces": "Fe", "heat_of_solution_from_its_element_eV": 0.85, "chemical_potential_of_the_replaced_atom_for_that_heat_from_its_element_eV": -0.02, "heat_of_solution_at_saturation_eV": 0.85, "change_of_volume_Å3_per_solute_atom": 2.8, "solute_moment_μB": -0.6}, "ground_state": {"method": "r²SCAN", "program": "dft", "energy_above_hull_meV_per_atom": 7, "magnetic_order": "ferromagnetic"}, "notes_on_the_results": {"notes": ["Its heat of solution on Fe is 0.85 eV, counted from bcc W (space group Im-3m). That is for the growth of the host that favours the solute most, with a chemical potential, counted from the element at 0 K, of −0.02 eV for Fe, in equilibrium with solid FePd₂ from Alexandria. It would be 1.54 eV on Pd, in the growth that favours each. None of the compounds of W that were calculated would form first in that growth, so the heat at saturation is the same. The higher that is, the less dissolves.", "Relaxing moves the nearest atoms: 8 Pd by 0.01 Å outwards on average; 4 Fe by under 0.01 Å on average. By the cell's stress and the host's bulk modulus, each atom of W would swell the crystal by 2.8 Å³, or 20% of a mean atom's volume. The W has a moment of 0.63 μB, against the host's. It changes the crystal's net moment by −5.04 μB."]}, "run_times": {"this_property": ["Choice of a supercell: 4 s on 16 vCPUs (AMD EPYC).", "r²SCAN single point, 3 runs (2 atoms, 6,144 k-points, spin-polarised): 15 to 19 s each on 4 vCPUs (AMD EPYC), summing to 51 s.", "r²SCAN single point, 4 runs (64 atoms, spin-polarised): from 42 s (16 k-points) to 3.5 min (192 k-points) on 16 vCPUs (AMD EPYC), summing to 7.9 min.", "r²SCAN relaxation in a fixed cell, 4 runs (64 atoms, 16 k-points, spin-polarised): from 44 s (4 steps) to 80 s (5 steps) on 16 vCPUs, summing to 4.2 min.", "r²SCAN single point, 2 runs (64 atoms, 16 k-points, spin-polarised): 2.2 to 2.3 min each on 16 vCPUs (AMD EPYC).", "Together these used 4.5 vCPU-hours.", "Its runs, timed or not, include those on the perfect crystal, but not any shared ones behind its elements' energies and its competing phases."]}}